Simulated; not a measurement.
{"formula": "MnAs", "space_group": "P6_3/mmc", "property": "relaxed structure and ground state", "method": {"name": "vdW-DF2", "program": "VASP 6.6.1", "in_general": "The crystal is relaxed with density functional theory in VASP, a plane-wave PAW code, using vdW-DF2, a nonlocal van der Waals functional, with spin. DFT starts from a learned potential's guess (PET-MAD or PET-OMat) where that lies near the starting structure, and from the starting structure too where the guess goes far. A few collinear magnetic orders are tried wherever a moment survives, and the relaxation keeps the starting symmetry unless such an order lowers it. All this is at 0 K, for perfectly ordered crystals, without zero-point energy, spin–orbit coupling or a Hubbard U. VASP gives the energies, forces and stresses, and our own optimiser moves the atoms and the cell, with the stress corrected for the finite cutoff.", "caveats": ["This functional's exchange is a GGA's, which makes a magnetic insulator's gap far too narrow, or closes it. In our test rev-vdW-DF2 gave NiCl₂ 1.0 eV, where HSE06 gave 4.2.", "It is sometimes given in P6₃mc, a subgroup of this structure's P6₃/mmc."]}, "notes": ["This functional's exchange is a GGA's, which makes a magnetic insulator's gap far too narrow, or closes it. In our test rev-vdW-DF2 gave NiCl₂ 1.0 eV, where HSE06 gave 4.2."], "values": {"volume_Å3_per_atom": 18.36, "density_g_per_cm3": 5.87, "formation_energy_eV_per_atom": -0.14, "band_gap_eV": 0.0, "magnetic_order": "ferromagnetic", "net_spin_moment_μB_per_formula_unit": 3.27, "largest_atomic_spin_moment_μB": 3.31}, "structure": {"cell": {"a": 3.855, "c": 5.706}, "sites": [["Mn", "2a", 0, 0, 0], ["As", "2c", "1/3", "2/3", 0.25]], "relaxed_in": "vdW-DF2", "starting_structure": "a measured one from the Crystallography Open Database", "before_relaxation": {"space_group": "P6_3/mmc", "cell": {"a": 3.71, "c": 5.691}, "sites": [["Mn", "2a", 0, 0, 0], ["As", "2c", "1/3", "2/3", 0.25]]}}, "measured": ["Measured at an unlisted temperature: a = 3.710 Å and c = 5.691 Å (Wyckoff, Crystal Structures, volume 1, 1963; COD 9008898). That cell is probably in the old kX units, and so may be 0.2% too short. The relaxed volume is 8.2% larger."], "notes_on_the_results": {"notes": ["Relaxed MnAs: space group P6_3/mmc, 4 atoms in the primitive cell, 18.36 Å³ per atom, 5.87 g/cm³", "Neighbours: Mn has 6 As at 2.64 Å and 2 Mn at 2.85 Å [MnAs₆ octahedron, angles 86 to 94°]. As has 6 Mn at 2.64 Å.", "Formation energy: −0.140 eV per atom, from antiferromagnetic γ-Mn (space group I4/mmm, not its usual form) and grey As (space group R-3m).", "Magnetism: ferromagnetic, with a net moment of 3.27 μB per formula unit (μ₀M = 1.037 T). The moments within atomic spheres, whose radii are about 0.4 of each atom's shortest bond and so grow with it, are Mn 3.31, As −0.14 μB.", "This is the lowest state found from seven collinear starts. On the structure relaxed from parallel spins, rougher runs with fewer k-points give the states these energies in meV per Mn, by the share of Mn–Mn pairs that are opposed: parallel, 0; half at 2.85 Å and none at 3.86 Å, +46; none at 2.85 Å and 1/3 at 3.86 Å, +63; all at 2.85 Å and 2/3 at 3.86 Å, +78. With each relaxed and with the full k-points, the best other state of short period lies 71 meV per Mn higher. An order that turns over less often, as with two layers up and two down, or unevenly, as with one spin in four, lies closer to parallel spins, at +33 meV per Mn with the full k-points, but isn't counted as the best other state. The list leaves out further states, from +92 up.", "Band gap (vdW-DF2): none, so it is a metal. The density of states at the Fermi level, averaged over about 0.1 eV, is 0.59 per eV per atom. Its spin polarisation is 5%, in favour of the majority spin."]}, "run_times": {"this_calculation": ["The learned potential PET-OMat, first guess at the structure, which DFT may not use (4 atoms): 8 s on 4 vCPUs (Intel Xeon).", "VASP, vdW-DF2 single point, 10 runs (spin-polarised): from 28 s (4 atoms, 100 k-points, light settings) to 3.6 min (8 atoms, 484 k-points) on 16 vCPUs, summing to 17 min.", "VASP, vdW-DF2 single point (16 atoms, 96 k-points, spin-polarised, light settings): 3.2 min on 32 vCPUs (Intel Xeon).", "The learned potential PET-OMat, finite-difference Hessian to precondition DFT's relaxation, 5 runs: from 7 s (4 atoms) to 8 s (8 atoms) on 4 vCPUs (Intel Xeon), summing to 38 s.", "VASP, vdW-DF2 relaxation, 5 runs (spin-polarised): from 2.7 min (4 atoms, 384 k-points, 4 steps) to 9.1 min (8 atoms, 144 k-points, 5 steps) on 16 vCPUs, summing to 27 min.", "VASP, vdW-DF2 single point with band energies (4 atoms, 1,960 k-points, bands at 138 k-points, spin-polarised): 2.5 min on 16 vCPUs (Intel Xeon).", "Together these used 14 vCPU-hours."]}}